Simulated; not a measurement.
{"formula": "ScCl3", "space_group": "R-3", "property": "relaxed structure and ground state", "method": {"name": "r²SCAN", "program": "VASP 6.6.1", "in_general": "The crystal is relaxed with density functional theory in VASP, a plane-wave PAW code, using r²SCAN, a meta-GGA functional, with spin. DFT starts from a learned potential's guess (PET-MAD or PET-OMat) where that lies near the starting structure, and from the starting structure too where the guess goes far. A few collinear magnetic orders are tried wherever a moment survives, and the relaxation keeps the starting symmetry unless such an order lowers it. All this is at 0 K, for perfectly ordered crystals, without zero-point energy, spin–orbit coupling, a Hubbard U or long-range dispersion forces. VASP gives the energies, forces and stresses, and our own optimiser moves the atoms and the cell, with the stress corrected for the finite cutoff."}, "values": {"volume_Å3_per_atom": 27.18, "density_g_per_cm3": 2.31, "formation_energy_eV_per_atom": -2.44, "cohesive_energy_eV_per_atom": 4.4, "band_gap_eV": 4.25, "least_direct_gap_eV": 4.35, "magnetic_order": "none"}, "structure": {"cell": {"a": 6.412, "c": 18.324}, "sites": [["Sc", "6c", 0, 0, 0.1666], ["Cl", "18f", -0.0001, 0.3616, 0.5773]], "relaxed_in": "r²SCAN", "starting_structure": "a measured one from the Crystallography Open Database", "before_relaxation": {"space_group": "R-3", "cell": {"a": 6.378, "c": 17.79}, "sites": [["Sc", "6c", 0, 0, 0.1667], ["Cl", "18f", 0.001, 0.3457, 0.5791]]}}, "measured": ["Measured at 293 K: a = 6.378 Å and c = 17.790 Å (Acta Chemica Scandinavica, 1994; COD 1558410). The relaxed volume is 4.1% larger. In the measured cell, the relaxed fractional coordinates put every atom within 0.11 Å of its measured place."], "notes_on_the_results": {"notes": ["Relaxed ScCl₃: space group R-3, 8 atoms in the primitive cell, 27.18 Å³ per atom, 2.31 g/cm³", "Neighbours: Sc has 6 Cl at 2.49 Å [ScCl₆ octahedron, angles 84 to 94°]. Cl has 2 Sc at 2.49 Å (96° apart). The shortest Sc–Sc distance is 3.70 Å.", "The strongest bonds, judged by their lengths, form layers, and the shortest contact between those is Cl–Cl at 3.87 Å.", "Formation energy: −2.440 eV per atom, from hcp Sc (space group P6_3/mmc, ferromagnetic in r²SCAN, unlike the real metal; the moments lower it by about 40 meV per atom) and Cl₂ molecules.", "Cohesive energy: 4.40 eV per atom, from free atoms. The elements' own are Sc 4.02, Cl 1.28. These all leave out spin–orbit coupling, which usually lowers a free atom's energy more than a bound one's, and so would probably lower the crystal's cohesive energy by up to about 0.03 eV per atom.", "Magnetism: no moments survive from a start with parallel spins.", "Band gap (r²SCAN): 4.25 eV, indirect, from a point near k = (0.23, −0.1, 0.02) to a point near k = (0.57, −0.29, 0.2). The least direct gap is 4.35 eV, at the zone-boundary point k = (0.5, 0, 0.5). Here k is in the reciprocal axes of the conventional cell."]}, "run_times": {"this_calculation": ["VASP, r²SCAN single point (8 atoms, 25 k-points, spin-polarised, light settings): 46 s on 4 vCPUs (AMD EPYC).", "The learned potential PET-OMat, finite-difference Hessian to precondition DFT's relaxation, 2 runs (8 atoms): 10 to 12 s each on 4 vCPUs (AMD EPYC).", "VASP, r²SCAN relaxation (8 atoms, 25 k-points, 3 steps): 1.7 min on 4 vCPUs (AMD EPYC).", "VASP, r²SCAN relaxation (8 atoms, 100 k-points, 3 steps): 2.5 min on 16 vCPUs (AMD EPYC).", "VASP, r²SCAN single point with band energies (8 atoms, 50 k-points, bands at 134 k-points): 5.2 min on 4 vCPUs (AMD EPYC).", "Together these used 73 vCPU-minutes."]}}